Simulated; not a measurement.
{"series": "A metal's adatom takes a ligand from the terrace and desorbs (the metal and its face: Nb on Nb(110); the element that it takes: F; the atoms of that element that it already has: 1; its other ligands, which are O atoms: 1)", "what_changes": "the atoms of that element on the cell's terrace", "about": "These values are gathered from the members' own records, and the series may have further members that aren't given here. A pair of members is compared in the methods that have both. The methods disagree on it if two put it in opposite orders, each by more than any stated margin, and it's otherwise too close to tell if one is within that margin. Signs are counted likewise. A percentage is null where the mean size is within the margin. Agreement between methods doesn't show that they're right.", "quantities": [{"quantity": "the barrier to the ligand's uptake, from the lowest earlier minimum, in eV"}, {"quantity": "the reaction energy of the ligand's uptake, to the lowest adsorbed product found, in eV"}, {"quantity": "the desorption energy of the lowest adsorbed product found, in eV"}, {"quantity": "the reaction energy, to the product in the gas, in eV", "methods_and_checks": ["Plane-wave PAW DFT on slabs in the DFT code, with no zero-point terms. A learned potential proposed the structures, r²SCAN+rVV10 converged them, and any other method is a single point on those. This sort of step hasn't been checked against measurements. In a related check of 14 measured bonds of H, O, Cl and I atoms to metals, r²SCAN+rVV10 overbound by a mean 12% (28% in the four with a halogen), where RPBE erred by 5%. RPBE has no dispersion term, so can put a state that dispersion binds, as it does a large adsorbed molecule, far too high. The methods' agreement is therefore also counted without it."], "agreement": {"margin": 0.03, "all methods but RPBE": {"on_each_pair's_order": {"agree": 2, "disagree": 0, "too_close_to_tell": 1}}, "all methods": {"on_each_pair's_order": {"agree": 2, "disagree": 0, "too_close_to_tell": 1}}, "rev-vdW-DF2 against r²SCAN+rVV10": {"on_each_pair's_order": {"agree": 2, "disagree": 0, "too_close_to_tell": 1}, "mean_difference": -0.567, "mean_absolute_difference_as_percent_of_the_mean_size": 11.8}, "RPBE against r²SCAN+rVV10": {"on_each_pair's_order": {"agree": 2, "disagree": 0, "too_close_to_tell": 1}, "mean_difference": -2.04, "mean_absolute_difference_as_percent_of_the_mean_size": 42.5}}}]}